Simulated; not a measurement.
{"film": "amorphous InGaZnO₄ (cooled at 270 K/ps)", "defect": "one added H", "method": "Plane-wave PAW DFT in VASP 6.6.1, with the potentials In_d, Ga_d_GW, Zn, O and H, at 450 eV, in a periodic amorphous cell of about 72 metal atoms, made self-consistent at the one k-point (¼, ¼, ¼). Each run begins with a rough one in PBEsol, which in a charged cell gives a BRMIX warning, as it starts from neutral atoms. Every run is a single point at a structure that r²SCAN relaxed in our DFT code, in a cell that a learned potential had quenched. A defect's structure is a minimum from a search about one site. It needn't be the lowest there, nor its charge the stable one. The cell has one defect for about 100 O, and a uniform background cancels any charge. Its O are matched to the perfect film's by the least movement, which also names any vacant site, and a distance from the defect is from the nearest of that site and its H. r²SCAN and LAK are meta-GGAs, and HSE06 is a screened hybrid. A shift is a core electron's binding energy, as XPS sees it, less its element's mean in the perfect cell. An initial-state shift has no hole, and is that of the depth of r²SCAN's 1s level, for the metals too. A shift with the hole comes from the cost in total energy of taking an electron from one atom's O 1s, In 3d, Ga 2p or Zn 2p shell and out of the cell, while the valence electrons relax, without spin, and the atoms and the other core electrons are held. That cost less the 1s level's depth is set against its mean over eight O, or two atoms of that metal, drawn at random from the perfect cell, and the difference is added to the initial-state shift. A defect's cell is aligned with the perfect one on the levels of the half of the atoms that lie furthest from the defect. The atoms described are any hydroxyl's O, the nearest metal to any H on metal and, where electrons are trapped, the nearby metal or pair of metals whose spheres gain most s electrons in r²SCAN. Beside an H, those must also match the metals that hold the electrons in our DFT code. If that leaves no O or no metal, the most changed one is added, which is that within 4 Å whose 1s level the defect moves most, up or down. In, Ga and Zn count as bonded to O within 2.65, 2.35 and 2.5 Å, and to H within 2.45, 2.2 and 2.25, and H to O within 1.3.", "film's_making": "The film is modelled by 8 cubic, periodic and stoichiometric cells of 168 atoms, with no surface and no hydrogen of their own. A learned potential cooled each from a melt, at 270 K/ps from 1,900 to 700 K, at no pressure. r²SCAN relaxed the cells to zero pressure, though a cube keeps a shear stress of about 1 GPa, and aged them: it put a vacancy (neutral, and +2) or a proton at each O, or a hydride beside each metal atom, relaxed, undid that and relaxed again, and kept any form that was over 0.04 eV lower with no O–O or metal–metal bond. A wider search can still find lower ones. A sputtered or ALD film isn't made so, and its structure may differ.", "known_errors": "An initial-state shift can have the wrong sign beside a defect: in our first 450 or so defects, r²SCAN's hole added 0.4 to 1.0 eV at a hydroxyl, and took 0.3 to 1.0 eV from a metal with trapped electrons, 0.2 ± 0.1 from a hydride's metal and 0.1 ± 0.2 from an O beside a vacancy. Beside a charged defect that was alone, with no free carriers, the shifts would be roughly 0.2 eV higher for each positive charge and lower for each negative one, which can be 100% of them, and that isn't added. The few drawn atoms leave the zero of the shifts with a hole unsure by about 0.04 eV, or 8% of a shift of 0.5 eV. In five defects' cells, a cutoff of 600 eV or four k-points moved r²SCAN's shifts by at most 0.01 eV, or 2% of their mean size. Between gases, such shifts were within about 5% of those of PySCF with all electrons, though each metal had only two or three gases. No larger cell was tried, and no second code has repeated a film.", "lab_check": "Against hydroxyls' measured O 1s shifts in eight crystalline hydroxides and oxyhydroxides, r²SCAN's were 14% (0.16 eV) off on average, mostly too small, which passes our bar of 25%. LAK's and HSE06's were 12% off. In amorphous InGaZnO₄, ZnGa₂O₄ and ZnAl₂O₄, seven separations of O 1s from a metal's line, less the same in that metal's own oxide, were 92% (0.23 eV) off in r²SCAN, which misses that bar, though the sources themselves scatter by 0.1 to 0.3 eV. The shifts of metal–metal bonds in GaSe and InSe had the right sign and were 33% too small, but are too few for a test. No shift at a vacancy or a hydride was checked.", "series": "XPS shifts: added H atoms in amorphous InGaZnO₄ (cooled at 270 K/ps)", "cell": {"name": "cell 2, site 133", "atoms_with_no_defect": "In24 Ga24 Zn24 O96", "side_Å": 13.05, "film's_density_g/cm³": 5.75}, "charge": "−1", "hydrogen_is": "a hydroxyl", "atoms_within_4_Å_of_the_defect_or_described_below,_by_their_numbers_in_this_cell,_xyz_in_Å": "H 168: 0.00 0.00 0.00; O 143: 0.40 0.76 -0.53; O 152: -0.39 -1.42 0.46; Ga 45: -0.04 -2.30 -1.07; Zn 56: -2.16 -0.77 1.19; O 94: -0.97 -1.15 -2.25; Zn 64: 0.17 -1.35 2.34; In 15: -0.63 1.22 -2.38; O 166: -1.19 0.14 2.54; Zn 57: 1.12 2.58 -0.20; In 19: 2.46 -0.17 -1.47; O 124: 1.56 -2.04 -2.00; O 133: -2.31 2.40 0.48; O 83: 1.28 0.58 -3.09; O 127: -3.42 -0.34 -0.21; Ga 38: -2.74 -1.24 -1.76; O 147: 2.81 1.89 -0.81; In 23: 0.11 2.26 2.67; O 100: 3.64 -0.54 0.23; O 118: -2.74 1.02 -2.31; O 98: -0.02 3.33 -1.71; O 80: 2.03 -1.18 2.91; Ga 46: -3.45 1.49 -0.61; Zn 58: 2.03 0.72 3.64", "about_this_form": ["A wider search in r²SCAN has since found a lower form at this site and charge.", "In r²SCAN this form's highest filled level lies over the conduction edge or within 0.3 eV of it, so in a larger cell the band may take its electrons.", "Its H is bonded as at charge +1, and metals nearby trap the two further electrons. Except in Ga-rich films with no In, such forms nearly always lie over their site's form at +1 in HSE06, even with the Fermi level at the conduction edge.", "The film doesn't go back once this defect is undone, so its changes include a lasting rearrangement."], "atoms": [{"line": "O 1s of atom 143", "is": "a hydroxyl's O", "neighbours_(and_how_many_O_each_metal_has)": "Zn at 1.99 Å (4 O), In at 2.17 Å (6 O), In at 2.45 Å (6 O); H at 1.006 Å", "from_the_defect_Å": 1.01, "in_the_perfect_film": "Zn at 1.89 Å (4 O), Zn at 1.97 Å (5 O), In at 2.09 Å (6 O)", "moved_from_there_Å": 0.28, "initial-state_shift_in_r²SCAN_eV": 0.06, "of_which_the_change_from_the_perfect_film_eV": 0.52, "shift_with_the_hole_eV": {"r²SCAN": 0.41, "LAK": 0.53, "HSE06": 0.39}}, {"line": "In 3d of atom 23", "is": "a metal with a share of the trapped electrons", "neighbours": "O at 2.17, 2.25 and 2.48 Å; nearest metal Zn at 2.65 Å", "from_the_defect_Å": 3.49, "in_the_perfect_film": "O at 2.08, 2.11, 2.16, 2.25, 2.30 and 2.35 Å; nearest metal Zn at 2.98 Å", "moved_from_there_Å": 2.52, "s_electrons_gained_in_r²SCAN": 0.3, "initial-state_shift_in_r²SCAN_eV": 0.29, "of_which_the_change_from_the_perfect_film_eV": 0.43, "shift_with_the_hole_eV": {"r²SCAN": -0.26, "LAK": -0.24, "HSE06": -0.33}}, {"line": "Zn 2p of atom 58", "is": "a metal with a share of the trapped electrons", "neighbours": "O at 1.92, 1.93 and 2.03 Å; nearest metal In at 2.65 Å", "from_the_defect_Å": 4.23, "in_the_perfect_film": "O at 1.94, 1.97, 2.00 and 2.08 Å; nearest metal Zn at 2.91 Å", "moved_from_there_Å": 0.98, "s_electrons_gained_in_r²SCAN": 0.06, "initial-state_shift_in_r²SCAN_eV": 0.07, "of_which_the_change_from_the_perfect_film_eV": 0.11, "shift_with_the_hole_eV": {"r²SCAN": -0.54, "LAK": -0.6, "HSE06": -0.62}}], "other_atoms_within_4_Å": {"columns": "the atom (and its neighbours), its distance from the defect in Å, its initial-state shift in r²SCAN, and the change in that from the perfect film, in eV", "rows": ["O 152 (GaZn2, was InGaZn) 1.55 -0.45 0.07", "Ga 45 (4 O) 2.54 -0.16 0.34", "Zn 56 (4 O) 2.58 -0.14 -0.35", "O 94 (In2Ga2) 2.70 -0.06 0.01", "Zn 64 (4 O) 2.71 -0.23 -0.16", "In 15 (6 O) 2.75 0.37 0.42", "O 166 (InZn3, was Zn4) 2.80 -0.39 -0.84", "Zn 57 (4 O, was 5 O) 2.82 0.00 0.35", "In 19 (6 O, was 5 O) 2.87 -0.02 -0.27", "O 124 (In3Ga) 3.26 -0.16 0.15", "O 133 (InGaZn, was InGaZn2) 3.36 -0.26 -0.82", "O 83 (In3Zn) 3.39 -0.14 -0.26", "O 127 (Ga2Zn, was InGa2Zn) 3.44 0.41 0.08", "Ga 38 (5 O) 3.48 -0.01 0.10", "O 147 (In2Zn2) 3.48 -0.03 0.24", "O 100 (In2Ga) 3.69 -0.07 -0.10", "O 118 (In2Ga2) 3.72 0.52 -0.04", "O 98 (In2Zn2) 3.74 -0.08 0.37", "O 80 (InGaZn2, was In2GaZn) 3.74 0.08 0.34", "Ga 46 (4 O) 3.81 0.02 -0.31"]}, "initial-state_shifts_in_r²SCAN_of_the_cell's_95_O_other_than_a_hydroxyl's": {"mean_change_from_the_perfect_film_of_the_12_within_4_Å_eV": -0.07, "greatest_eV": {"here": 0.79, "at_the_same_sites_in_the_perfect_film": 0.89}, "number_over_+0.8_eV": {"here": 0, "at_the_same_sites_in_the_perfect_film": 3}}, "rough_addition_to_the_shifts_beside_the_defect_if_it_were_alone,_with_no_background_or_free_carriers,_as_a_point_charge_in_the_film's_calculated_static_permittivity_eV": -0.21, "mean_seconds_for_one_hole_on_16_vCPUs,_with_the_last_two_starting_from_r²SCAN's_orbitals": {"the start in PBEsol": 288, "r²SCAN": 487, "LAK": 573, "HSE06": 2836}, "run_times": ["r²SCAN ground state, with core levels and field gradients, in VASP, 2 runs (168 to 169 atoms): 799 to 865 s each on 16 vCPUs (AMD EPYC).", "single points with a core hole in r²SCAN, then LAK, then HSE06, in VASP, 3 runs (169 atoms): 3,459 to 4,632 s each on 16 vCPUs (AMD EPYC, Intel Xeon).", "LAK ground state, with core levels and field gradients, in VASP (169 atoms): 966 s on 16 vCPUs (AMD EPYC).", "HSE06 ground state, with core levels and field gradients, in VASP (169 atoms): 4,044 s on 16 vCPUs (AMD EPYC)."]}